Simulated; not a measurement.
{"formula": "Tl2SnF6", "space_group": "P-3m1", "property": "Bader charges", "method": {"name": "r²SCAN, with Bader's analysis of the density", "program": "our DFT code", "known_error": "In our tests on over 100 crystals, our DFT code's and VASP's mean charges of an element differed by 0.01 e in the median, and by about 0.3 e at most, in perchlorates, where our DFT code's match a calculation with all the electrons."}, "notes": ["A Bader charge is not an oxidation state: in a salt it's usually smaller, and in an alloy it also counts how the atoms share the space.", "Our own script averages the atoms' charges, and gives any maximum of the density on a bond between two like atoms of a non-metal or metalloid to those atoms.", "The values leave out spin–orbit coupling.", "The remaining notes are on the crystal's structure and ground state.", "Without spin–orbit coupling, the gap in r²SCAN of a halide of Tl or Pb is typically about 10% too narrow.", "With spin–orbit coupling a gap in r²SCAN is usually too narrow, so it needn't be nearer the real one than the gap without."], "caution": "The crystal's structure or ground state is in some doubt; see the notes after the results.", "values": {"mean_charges_e": {"Tl": 0.92, "Sn": 2.81, "F": -0.77}, "mean_basin_volumes_Å3": {"Tl": 27.2, "Sn": 9.2, "F": 14.7}}, "structure": {"cell": {"a": 6.042, "c": 4.798}, "sites": [["Tl", "2d", "1/3", "2/3", 0.3124], ["Sn", "1a", 0, 0, 0], ["F", "6i", 0.1574, 0.8426, 0.7715]], "relaxed_in": "r²SCAN", "starting_structure": "a calculated one from the Materials Project"}, "ground_state": {"method": "r²SCAN", "program": "our DFT code", "energy_above_hull_meV_per_atom": 0, "magnetic_order": "none"}, "notes_on_the_results": {"notes": ["The remaining notes are on the crystal's structure and ground state.", "Learned potentials relaxed some other structures of this formula and put them higher, and DFT didn't calculate them, so one may still be lower."]}, "run_times": {"this_property": ["Our DFT code, r²SCAN single point with Bader charges (9 atoms, 252 k-points): 9 s on 4 vCPUs (AMD EPYC)."]}}